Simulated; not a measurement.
{"formula": "BaIr4Sn6", "space_group": "I-42m", "property": "orbital make-up of the electronic states", "method": {"name": "r²SCAN, with Löwdin's projections of the states", "program": "our DFT code", "known_error": "In our tests on 61 crystals, our DFT code and VASP agreed within 0.05 eV on a centre and 1 point on a share nine times in ten, but another choice of orbitals often changes a share by 10 to 60% of itself, and typically moves a centre by 0.1 eV, or by 0.3 for an early metal's d and 0.7 for a metal's p."}, "notes": ["Our DFT code projects the states on free atoms' orbitals, made orthogonal by Löwdin's method, and our own script averages over energy, so counts and shares are approximate.", "A shell's centre is the mean energy of the middle 80% of its filled states, over all its element's atoms, and its marks are the means around their 10% and 90% points. Its count includes its share of the bonds, so a formally empty shell has one too.", "Energies are from the Fermi level, and states are counted down to −12 eV, or −17 for Ba 5p, Sn 5s and Sn 5p. A shell may have gaps between its marks, so its centre is a mean and needn't be a level. Weight in a distant band can pull a mark far out, and the centre too.", "Densities of states are of both spins, and are converged to about 5%, except beside narrow peaks and in dips. Those at the Fermi level are averaged over about 0.1 eV, so beside a steep edge they take in its tail.", "The rest of the states lies in shells that aren't named, such as most elements' outer s, or in no orbital, as between the atoms. Most metals' empty p shells aren't projected on, so their neighbours' counts and shares take in part of that weight.", "The empty d shell of Ba is projected on for the shares, and not for the counts.", "The d shell of Ba is wide enough to take in part of the neighbours' states, so its weight at the Fermi level can be too high.", "These states are calculated without spin–orbit coupling, which would split Ba 5p, Ir 5d and Sn 5p."], "structure": {"cell": {"a": 7.116, "c": 9.68}, "sites": [["Ba", "2a", 0, 0, 0], ["Ir", "8i", 0.1756, 0.1756, 0.4165], ["Sn", "4c", 0, 0.5, 0], ["Sn", "8i", 0.1729, 0.1729, 0.6976]], "relaxed_in": "r²SCAN", "starting_structure": "a calculated one from the Open Quantum Materials Database"}, "values": {"filled_shells": {"Ba 5p": {"electrons_per_atom": 5.9, "centre_eV": -13.55, "lower_mark_eV": -13.7, "upper_mark_eV": -11.7}, "Ir 5d": {"electrons_per_atom": 8.2, "centre_eV": -3.2, "lower_mark_eV": -5.6, "upper_mark_eV": -1.7}, "Sn 5s": {"electrons_per_atom": 1.5, "centre_eV": -8.06, "lower_mark_eV": -10.3, "upper_mark_eV": -3.6}, "Sn 5p": {"electrons_per_atom": 2.6, "centre_eV": -3.76, "lower_mark_eV": -7.9, "upper_mark_eV": -1.2}}, "states_at_the_fermi_level_per_eV_per_atom": 0.21, "mean_states_per_eV_per_atom_in_ranges_from_the_fermi_level": {"−1.5 to 0 eV": 0.29, "−0.3 to 0 eV": 0.23, "0 to 0.3 eV": 0.22, "0 to 1.5 eV": 0.48}, "shares_at_the_fermi_level_percent": {"Sn 5p": 47, "Ir 5d": 36, "Ba 5d": 7, "Sn 5s": 5, "the rest": 5}, "states_at_the_fermi_level_per_eV_per_atom_of_its_element": {"Ba 5d": 0.16, "Ir 5d": 0.2, "Sn 5s": 0.018, "Sn 5p": 0.18}}, "ground_state": {"method": "r²SCAN", "program": "our DFT code", "energy_above_hull_meV_per_atom": 0, "magnetic_order": "none"}, "notes_on_the_results": {"notes": ["Within 1.5 eV of the Fermi level the density of states, per eV and atom and averaged over about 0.1 eV, is highest (0.79) at +0.90 eV. It stays above half of that from +0.48 to +1.43 eV. Within 1.5 eV of the Fermi level it is lowest (0.12) at −0.80 eV."]}, "run_times": {"this_property": ["Our DFT code, r²SCAN single point with density of states, 2 runs (11 atoms, 7×7×7 k-mesh, 13×13×13 k-mesh for the density of states): 56 to 79 s each on 16 vCPUs.", "Of these, the runs added for the analysis of the shells (methods run: r²SCAN) used 21 vCPU-minutes.", "Of these, the runs added for the analysis of the Fermi level (methods run: r²SCAN) used 15 vCPU-minutes.", "A calculation may also rest on runs that weren't added for it."]}}